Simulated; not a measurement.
{"formula": "Ti3FeN", "space_group": "Cmcm", "property": "magnetocrystalline anisotropy and orbital moments", "method": {"name": "r²SCAN with spin–orbit coupling, in the projected form, by second variation, summed by tetrahedra", "program": "dft", "known_error": "On 20 ferromagnetic metals in our tests, given their measured structures and orders, it had the measured easy direction for 16 and the anisotropy constant within a factor of two for 10, but another order can reverse its sign. r²SCAN has no unique form for spins that can tilt. On 60 random magnets with small cells, in the DFT code but with smearing, older PAW data and coarser k-meshes, the spin–orbit part in its multicollinear form, which we trust less, differed from the projected form's by a median of 21%, and had the other sign for 6. In the projected form, second variation came within 10% of self-consistent runs for 56 of the 58 of those that had both."}, "notes": ["The anisotropy is for 0 K, and includes the dipolar energy. We haven't tested the orbital moments against measurements.", "An element's sites are numbered as they come in the structure.", "The remaining notes are on the crystal's structure and ground state.", "r²SCAN can give a metal moments that are too large, or that the real one lacks, and can choose the wrong order."], "values": {"anisotropy_constant_MJ_per_m3": 0.1, "anisotropy_energy_meV_per_magnetic_atom": 0.041, "easy_axis": "c", "hard_axis": "[1 0.22 0]", "direction_is_clear_of_the_k_point_error": true, "orbital_moments_μB": {"spins along c": {"Ti1": -0.001, "Ti2": 0.0, "Fe": 0.022}, "spins along [1 −0.37 0]": {"Ti1": -0.003, "Ti2": -0.003, "Fe": 0.026}}}, "structure": {"cell": {"a": 3, "b": 10.427, "c": 8.077}, "sites": [["Ti", "4c", 0, 0.0599, 0.25], ["Ti", "8f", 0, 0.3677, 0.0594], ["Fe", "4c", 0, 0.7438, 0.25], ["N", "4a", 0, 0, 0]], "relaxed_in": "r²SCAN", "starting_structure": "a calculated one from the Open Quantum Materials Database"}, "ground_state": {"method": "r²SCAN", "program": "dft", "energy_above_hull_meV_per_atom": 84, "magnetic_order": "antiferromagnetic"}, "notes_on_the_results": {"notes": ["In the calculated order, spins are opposed in all of the Fe–Fe pairs at 3.00 Å and in half at 4.31 Å. The real crystal's pattern can be another.", "Spin–orbit coupling is added to the collinear state by second variation. In r²SCAN the spin moments within atomic spheres are Ti2 ±0.04, Fe ±1.16 μB.", "The easiest direction is c. Spins along [1 −0.37 0] cost 0.041 meV per magnetic atom more, and along [1 0.22 0], the hardest, 0.065. The barrier between the first two is K = 0.104 MJ/m³, to within about 0.002 from the k-points and how they are summed. The order has less symmetry than the crystal, and this is for the domain whose spins are reversed by the shortest step along [1 −1 0] and kept by that along [110].", "In meV per magnetic atom, the energy along [1 −0.37 0] less that along c is made of +0.0392 from spin–orbit coupling in second variation with smearing, +0.0016 from removing the smearing and +0.0003 from the dipolar fields between the atoms (without a sample's shape). Half the change in each element's spin–orbit energy is Ti −0.0008, Fe +0.0394, N −0.0001. That splits what two elements cause together equally between them, and would add up to the first part if second order were exact.", "Orbital moments are means over a site's atoms, projected on orthogonalised (Löwdin) atomic orbitals, in second variation, and positive where parallel to the atom's spin.", "The dipolar part is summed over the spin density of the run without spin–orbit coupling. It leaves out each atom's field on itself, taking an atom to be all the points that lie nearest to it.", "In its projected form, r²SCAN sees the spin density only along the direction that is being tested, so a tilt of the spins away from that direction has no exchange field.", "The finest k-mesh has 1,408 points. The directions' energies are summed on it by tetrahedra, which have no smearing but converge more slowly with the k-mesh. The density, the spin and orbital moments and the elements' shares have a Gaussian smearing of 0.1 eV. The PAW data and the cutoff, of 561 eV, are the defaults of the DFT code."]}, "run_times": {"this_property": ["r²SCAN single point (20 atoms, 176 k-points, spin-polarised): 28 s on 8 vCPUs (Intel Xeon).", "NumPy and SciPy, dipolar sum over the spin density: 4 s on 8 vCPUs (Intel Xeon).", "r²SCAN single point with force-theorem magnetic anisotropy, continued from the converged state, 2 runs (20 atoms, 176 k-points, spin-polarised): 2.0 min and 7.9 min (1,408-point k-mesh for the non-self-consistent bands) on 8 vCPUs (Intel Xeon).", "Together these used 83 vCPU-minutes."]}}